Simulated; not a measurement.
{"formula": "Li8CrS6", "space_group": "P6_3cm", "property": "relaxed structure and formation energy", "method": {"name": "r²SCAN", "program": "dft", "known_error": "On compounds other than oxides and halides in our tests, it missed measured formation enthalpies by 0.06 eV per atom and volumes by 1.6% on average. Its competing phases and elements may have used any of our builds. Put on one zero, their energies agreed within 0.13 meV per atom in nine of ten, but about one magnetic run in fifty ended in another state."}, "notes": ["A learned potential took the relaxation's first steps, and DFT finished it. No distortion of lower symmetry was looked for, except any that an order of spins or orbitals brings, so the crystal may be unstable against one.", "The hull is built from a list of measured and predicted phases of these elements, in the same method. Most of those were relaxed by a learned potential and then loosely by DFT, which in a few left the potential's cell as it was.", "In our tests the cohesive energies of 22 transition metals missed by 0.4 eV per atom on average, and a compound carries its elements' errors in proportion.", "A label such as Li1 counts that element's sites, in the structure's order.", "The formation energy is relative to bcc Li, antiferromagnetic bcc Cr and orthorhombic S₈.", "Our list of phases has no other structure of this formula, so none was compared.", "The relaxed crystal is itself among the listed phases, one from the Materials Project.", "r²SCAN can choose the wrong magnetic order, or give one to a crystal that really has none."], "caution": "Some of these results are doubtful; see the notes after them.", "structure": {"cell": {"a": 6.828, "c": 13.244}, "sites": [["Li", "4b", "1/3", "2/3", 0], ["Li", "6c", 0.3176, 0, 0.138], ["Li", "6c", 0.3749, 0, 0.7725], ["Cr", "2a", 0, 0, 0.4044], ["S", "2a", 0, 0, 0.2362], ["S", "4b", "1/3", "2/3", 0.1865], ["S", "6c", 0.3044, 0, 0.9526]], "relaxed_in": "r²SCAN", "before_relaxation": {"source": "a calculated one from the Materials Project", "space_group": "P6_3cm", "cell": {"a": 6.852, "c": 13.371}, "sites": [["Li", "4b", "1/3", "2/3", 0], ["Li", "6c", 0.3145, 0, 0.1372], ["Li", "6c", 0.379, 0, 0.7727], ["Cr", "2a", 0, 0, 0.4043], ["S", "2a", 0, 0, 0.2371], ["S", "4b", "1/3", "2/3", 0.185], ["S", "6c", 0.3048, 0, 0.9522]]}}, "values": {"formation_energy_eV_per_atom": -1.329, "energy_above_hull_meV_per_atom": 75, "cohesive_energy_eV_per_atom": 3.58, "band_gap_eV": 1.36, "gap_is_direct": true, "least_direct_gap_eV": 1.36, "density_g_per_cm3": 1.86, "volume_Å3_per_atom": 17.82, "magnetic_order": "ferromagnetic", "kind_of_order_is_decided_in_this_method": false, "net_moment_μB_per_formula_unit": 2.0, "dimensions_of_bonding": 3, "is_polar": true, "nearest_neighbours_Å": {"Cr–S": 2.17, "Li–S": 2.42}, "neighbours": {"Li1, Li2 and Li3": "4 S at 2.42 to 2.60 Å [LiS₄, with angles of 89 to 122°]", "Cr": "4 S (3 at 2.17 and 1 at 2.23 Å) [CrS₄ tetrahedron]", "S1": "1 Cr at 2.23 Å and 6 Li (3 at 2.53 and 3 at 2.60 Å)", "S2": "7 Li (3 at 2.42, 3 at 2.43 and 1 at 2.47 Å)", "S3": "1 Cr at 2.17 Å and 4 Li (1 at 2.43 and 3 at 2.46 Å)"}, "shortest_distances_of_other_pairs_Å": {"Li–Li": 2.75, "Li–Cr": 3.1}, "lowest_mixture_of_other_formulas": [{"formula": "Li2S", "space_group": "Fm-3m", "share_of_atoms": 0.7, "formation_energy_eV_per_atom": -1.511, "structure_is_from": "the Materials Project"}, {"formula": "LiCrS2", "space_group": "P-3m1", "share_of_atoms": 0.267, "formation_energy_eV_per_atom": -1.299, "structure_is_from": "the Materials Project"}, {"formula": "S", "share_of_atoms": 0.033}], "energy_above_that_mixture_meV_per_atom": 75}, "notes_on_the_results": {"notes": ["Through its 4 S, Li1 shares edges with 3 Li, and corners with 9 Li (Li–S–Li 98 to 118°) and 3 Cr. Through its 4 S, Li2 shares edges with 5 Li, and corners with 10 Li (Li–S–Li 96 to 167°) and 2 Cr. Through its 4 S, Li3 shares edges with 3 Li and 1 Cr, and corners with 14 Li (Li–S–Li 98 to 167°). Through its 4 S, Cr shares edges with 3 Li, and corners with 12 Li.", "The magnetic order is undecided, since the lowest states are too close to rank with confidence.", "The gap depends on the order: in r²SCAN and on the same k-points, another state, with opposed spins and no net moment, has a gap that is 0.06 eV wider.", "The band gap is direct, at M. Both edges of the gap belong to the majority spin.", "Without a U, the gap in r²SCAN of a compound with moments on an open d shell can be several times too narrow."]}, "run_times": {"relaxation_and_ground_state": ["The learned potential PET-OMat, first guess at the structure, which DFT may not use (30 atoms): 12 s on 4 vCPUs (AMD EPYC).", "r²SCAN single point, 3 runs (30 atoms, 32 k-points): from 22 s (light settings) to 44 s (spin-polarised) on 4 vCPUs (Intel Xeon), summing to 96 s.", "r²SCAN single point, 9 runs (spin-polarised): from 5 s (30 atoms, 32 k-points, light settings) to 41 s (60 atoms, 72 k-points) on 16 vCPUs, summing to 3.4 min.", "r²SCAN relaxation (30 atoms, 32 k-points, spin-polarised, 6 steps): 15 s on 16 vCPUs (Intel Xeon).", "r²SCAN single point with band energies, 3 runs (30 atoms, 144 k-points, spin-polarised): from 17 s (bands at 22 k-points) to 22 s (bands at 6 k-points) on 16 vCPUs, summing to 60 s.", "Together these used 81 vCPU-minutes."]}}